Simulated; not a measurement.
{"formula": "BiO(IO3)", "space_group": "Pca2_1", "property": "spin–orbit splittings at the band edges", "method": {"name": "r²SCAN with spin–orbit coupling", "program": "dft", "known_error": "In our tests on 11 semiconductors with no atom heavier than tellurium, r²SCAN's split-off energies were typically 5% under the measured ones (in Carrier and Wei, arXiv:cond-mat/0403409), while its gaps are usually too narrow, and its spin splittings have had only one test against measurement (Sakano et al., arXiv:1205.3005)."}, "notes": ["The bands, and so the gap, were made self-consistent with spin–orbit coupling, with no atom moved.", "Coordinates of k are in the reciprocal axes of the conventional cell.", "The remaining notes are on the crystal's structure and ground state.", "Without spin–orbit coupling, a wide gap in r²SCAN+rVV10 of an oxide of Bi is typically within about 10% of the measured edge of absorption.", "With spin–orbit coupling a gap in r²SCAN+rVV10 is usually too narrow, so it needn't be nearer the real one than the gap without."], "values": {"r²SCAN_gap_without_the_coupling_eV": 2.8, "r²SCAN_gap_with_the_coupling_eV": 2.57, "valence_top_at": "near k = (0.42, 0.42, 0)", "conduction_bottom_at": "near k = (0, 0.38, 0)", "valence_spin_splitting_meV": 17, "conduction_spin_splitting_meV": 44, "conduction_spin_splitting_coefficient_α_eV_Å": 0.31}, "measured": ["Measured: optical gap 3.13 eV (orthorhombic, powder, 298 K, indirect, UV-vis diffuse reflectance).", "Measured: optical gap 3.13 eV (orthorhombic, powder, indirect, Tauc plot, UV-vis diffuse reflectance)."], "structure": {"cell": {"a": 5.621, "b": 11.016, "c": 5.702}, "sites": [["Bi", "4a", 0.016, 0.1102, 0], ["I", "4a", 0.0021, 0.368, 0.4776], ["O", "4a", 0.1177, 0.2189, 0.3859], ["O", "4a", 0.1531, 0.7017, 0.227], ["O", "4a", 0.2398, 0.001, 0.7359], ["O", "4a", 0.2418, 0.4315, 0.1342]], "relaxed_in": "r²SCAN+rVV10", "starting_structure": "a measured one from the Crystallography Open Database"}, "ground_state": {"method": "r²SCAN+rVV10", "program": "dft", "energy_above_hull_meV_per_atom": 0, "magnetic_order": "none"}, "notes_on_the_results": {"notes": ["Without the coupling, neither edge is a threefold level that lies clear of the other bands, so no split-off energy is given.", "Spins at the valence edge: the band's two branches lie 17 meV apart. The edge lies 0.105 Å⁻¹ from the zone-boundary point k = (0.5, 0.5, 0), where time reversal makes them meet, and 11 meV higher than the band there. The mean of the two branches is higher at the edge too, and without the coupling the edge already lies 0.11 Å⁻¹ from that point. So it has been moved by something besides the splitting, and no linear coefficient describes it. Close to that point the band's branches part by 2αk, with α of 0.27 eV Å along [1 0 0] and next to nothing across it, which doesn't count as the edge's.", "Spins at the conduction edge: the band's two branches lie 44 meV apart. The edge lies 0.071 Å⁻¹ from the zone-boundary point k = (0, 0.5, 0), where time reversal makes them meet, and 10 meV lower than the band there. Near that point they part by 2αk, with a linear coefficient α of 0.31 eV Å along [0 1 0], 0.25 along [1 0 0], and next to nothing at right angles to both. The spins turn the opposite way to k as k goes round the point, in Dresselhaus's pattern. Their component along any one axis makes up at most 76% of their squared length, with each direction of k weighted by its splitting squared. But the spin–orbit field that splits the branches keeps less to one axis than the spins do, since they follow it more fully along some axes than along others. The field's share, which is the largest α² over the sum of α² along α's three principal axes, is 60%, and counts as the overall share. Rashba's pattern makes up 8% of the spins' squared length, with the same weights."]}, "run_times": {"this_property": ["r²SCAN single point (24 atoms, 24 k-points): 15 s on 4 vCPUs (AMD EPYC).", "r²SCAN single point (24 atoms, 120 k-points): 10 s on 16 vCPUs (AMD EPYC).", "r²SCAN single point with band energies, 3 runs (24 atoms, 24 k-points): from 13 s (bands at 48 k-points) to 21 s (bands at 61 k-points) on 16 vCPUs, summing to 54 s.", "r²SCAN+SOC single point with band energies (24 atoms, 24 k-points, with a search for the band edges over many further k-points): 2.1 min on 16 vCPUs (AMD EPYC).", "Together these used 52 vCPU-minutes."]}}